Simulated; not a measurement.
{"formula": "Pt2SbS4", "space_group": "I4_1/a", "property": "relaxed structure and formation energy", "method": {"name": "r²SCAN", "program": "our DFT code", "known_error": "On compounds other than oxides and halides in our tests, it missed measured formation enthalpies by 0.06 eV per atom and volumes by 1.6% on average. Its competing phases and elements may have used any of our builds. Put on one zero, their energies agreed within 0.13 meV per atom in nine of ten, but about one magnetic run in fifty ended in another state."}, "notes": ["A learned potential took the relaxation's first steps, and DFT finished it. No distortion of lower symmetry was looked for, except any that an order of spins or orbitals brings, so the crystal may be unstable against one.", "The values with spin–orbit coupling rest on a further run, with no atom moved. All the others leave it out. In our tests on six compounds, our DFT code and VASP differed by 0.01 eV per atom on average in the coupling's effect on the formation energy.", "The hull is built from a list of measured and predicted phases of these elements, in the same method. Most of those were relaxed by a learned potential and then loosely by DFT, which in a few left the potential's cell as it was.", "In our tests the cohesive energies of 22 transition metals missed by 0.4 eV per atom on average, and a compound carries its elements' errors in proportion.", "The states at the Fermi level are averaged over about 0.1 eV.", "The formation energy is relative to fcc Pt, rhombohedral Sb and orthorhombic S₈.", "Our list of phases has no other structure of this formula, so none was compared."], "values": {"formation_energy_eV_per_atom": -0.378, "energy_above_hull_meV_per_atom": 61, "cohesive_energy_eV_per_atom": 4.05, "band_gap_eV": 0.0, "states_at_fermi_level_per_eV_per_atom": 0.32, "unenhanced_sommerfeld_coefficient_mJ_per_K2_per_mol_of_atoms": 0.76, "density_g_per_cm3": 7.9, "volume_Å3_per_atom": 19.23, "magnetic_order": "none", "formation_energy_with_spin_orbit_eV_per_atom": -0.364, "band_gap_with_spin_orbit_eV": 0.0, "states_at_fermi_level_with_spin_orbit_per_eV_per_atom": 0.3, "dimensions_of_bonding": 3, "is_polar": false, "nearest_neighbours_Å": {"Pt–S": 2.3, "Sb–S": 2.77}, "neighbours": {"Pt": "4 S (2 at 2.30 and 2 at 2.32 Å) [PtS₄ square, angles 85 to 95°]", "Sb": "8 S (4 at 2.77 and 4 at 2.93 Å) [distorted SbS₈ triangular dodecahedron]", "S": "2 Pt at 2.30 and 2.32 Å (111° apart) and 2 Sb at 2.77 and 2.93 Å"}, "shortest_distances_of_other_pairs_Å": {"Pt–Pt": 3.37}, "lowest_mixture_of_other_formulas": [{"formula": "PtS2", "space_group": "P-3m1", "share_of_atoms": 0.729, "formation_energy_eV_per_atom": -0.45, "structure_is_from": "the Materials Project"}, {"formula": "Sb2S3", "space_group": "Pnma", "share_of_atoms": 0.143, "formation_energy_eV_per_atom": -0.304, "structure_is_from": "the Materials Project"}, {"formula": "PtSb2", "space_group": "Pa-3", "share_of_atoms": 0.129, "formation_energy_eV_per_atom": -0.53, "structure_is_from": "the Materials Project"}], "energy_above_that_mixture_meV_per_atom": 61}, "structure": {"origin_choice": 2, "cell": {"a": 6.744, "c": 11.837}, "sites": [["Pt", "8c", 0, 0, 0], ["Sb", "4b", 0, 0.25, 0.625], ["S", "16f", 0.1526, 0.0484, 0.8262]], "relaxed_in": "r²SCAN", "before_relaxation": {"source": "a calculated one from the Alexandria database", "space_group": "I4_1/a", "origin_choice": 2, "cell": {"a": 6.789, "c": 11.893}, "sites": [["Pt", "8c", 0, 0, 0], ["Sb", "4b", 0, 0.25, 0.625], ["S", "16f", 0.1527, 0.0485, 0.826]]}}, "notes_on_the_results": {"notes": ["Through its 4 S, Pt shares edges with 2 Sb, and corners with 4 Pt (Pt–S–Pt 111°) and 4 Sb. Through its 8 S, Sb shares edges with 4 Pt and 4 Sb, and corners with 8 Pt.", "No lower state came from starting with parallel or opposed spins."]}, "run_times": {"relaxation_and_ground_state": ["The learned potential PET-MAD, first guess at the structure, which DFT may not use (14 atoms): 11 s on 4 vCPUs (AMD EPYC).", "Our DFT code, r²SCAN single point, 2 runs (14 atoms): 10 s (32 k-points, spin-polarised) and 10 s (128 k-points, light settings) on 4 vCPUs (Intel Xeon).", "Our DFT code, r²SCAN single point, 9 runs: from 6 s (14 atoms, 432 k-points) to 22 s (28 atoms, 64 k-points, spin-polarised, light settings) on 16 vCPUs, summing to 1.9 min.", "Our DFT code, r²SCAN relaxation (14 atoms, 144 k-points, 5 steps): 9 s on 16 vCPUs (AMD EPYC).", "Our DFT code, r²SCAN single point with band energies (14 atoms, 200 k-points, bands at 126 k-points): 17 s on 16 vCPUs (AMD EPYC).", "Our DFT code, r²SCAN single point with density of states (14 atoms, 75 k-points, 600-point k-mesh for the density of states): 9 s on 16 vCPUs (AMD EPYC).", "Our DFT code, r²SCAN+SOC single point with density of states (14 atoms, 75 k-points, 600-point k-mesh for the density of states): 21 s on 16 vCPUs (AMD EPYC).", "Together these used 47 vCPU-minutes."]}}